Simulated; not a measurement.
{"material": "amorphous Hf₈₇Ti₁₃ oxide", "family": "amorphous high-κ oxides", "design": {"base": "Hf", "second": "Ti", "second_percent": 13, "third": null, "third_percent": 0, "fourth": null, "fourth_percent": 0, "nitrogen": 0}, "nominal_atomic_percent": {"Hf": 29.0, "O": 66.67, "Ti": 4.33}, "method": "The learned potential PET-MAD-S 1.6 cooled 6 melts of about 100 atoms (starting temperature 4100 to 4400 K) at 90 to 97 K/ps, with its pressure corrected to DFT's, to 45% of their starting temperature, and then to 300 K in a few ps. r²SCAN+rVV10 then relaxed each glass's atoms and volume at 0 K. Springs kept the hot anions from pairing. So fast a quench leaves more disorder than a real glass has, and the composition may really crystallise or unmix. VASP then calculated the cells in r²SCAN+rVV10 at one k-point, without spin. A cell counts as relaxed if no force is over 0.15 eV/Å. A learned potential proposes how the ions follow a strain or a field, and directions in which it slides are pinned. That can leave one cell's modulus a fifth too high. The moduli are Voigt's averages, an upper bound. Neighbours are counted within 1.32 times the cation's usual distance to its three nearest anions, and their means are over the cations. The mean bond length averages each kind of bond's median. The formation energy is from the elements' crystals and molecules, whose runs had their own cutoff and k-meshes, with no correction. The electrons' responses are plain r²SCAN's. The spectrum is of independent electrons on a finer mesh, with the empty bands raised by HSE06's shift. Tauc's line is fitted where α is 30,000 to 200,000 per cm, and no gap is given where it ends well below the cells' lowest transitions. The index is at 633 nm, from ε∞ in a finite field, with that spectrum's dispersion.", "check_against_measurements": {"summary": "Against measurements on dense films and bulk glasses of oxides and oxynitrides, this method's mean error, and its root-mean-square error in a change, were: density 1% low and 5% (45 cases); Young's modulus 18% low and 21% (29 cases); index 1% high and 3% (34 cases); dielectric constant κ 3% low and 37% (76 cases); Tauc gap 13% low and 23% (31 cases, and 1 with no value). Over amorphous materials of all sorts, they were 1% high and 2% for 50 bond lengths, and 1% high and 13% for 53 coordination numbers. No formation energy or thermal conductivity was compared.", "properties": {"density": {"bar": "met", "least_change_taken_as_resolved": "12%"}, "Young's modulus": {"bar": "missed, with an error in a change of 21% (23% among films), against a bar of 11% and 64% for predicting no change", "least_change_taken_as_resolved": "26%"}, "refractive index": {"bar": "missed, with an error in a change of 4.1% among films, against a bar of 3.5% and 19% for predicting no change", "least_change_taken_as_resolved": "7%"}, "dielectric constant κ": {"bar": "missed, with an error in a change of 37% (45% among films), against a bar of 15% and 90% for predicting no change", "least_change_taken_as_resolved": "57%"}, "Tauc gap": {"bar": "missed, with an error in a change of 23%, against a bar of 9% and 39% for predicting no change", "least_change_taken_as_resolved": "26%"}, "mean bond length": {"bar": "missed, with an error in a change of 2.7% among films, against a bar of 2% and 22% for predicting no change", "least_change_taken_as_resolved": "4%"}, "mean coordination number": {"bar": "missed, with an error in a change of 13% (15% among films), against a bar of 10% and 69% for predicting no change", "least_change_taken_as_resolved": "17%"}}}, "density_g_per_cm3": {"mean": 8.827, "standard_error": 0.155, "cells": 6}, "youngs_modulus_gpa": {"mean": 147.778, "standard_error": 7.917, "cells": 6}, "refractive_index": {"mean": 2.143, "standard_error": 0.017, "cells": 4}, "static_dielectric_constant": {"mean": 20.458, "standard_error": 0.797, "cells": 4}, "tauc_gap_ev": {"mean": 4.258, "standard_error": 0.063, "cells": 4}, "mean_coordination": {"mean": 6.315, "standard_error": 0.065, "cells": 6}, "mean_bond_length_angstrom": {"mean": 2.09, "standard_error": 0.006, "cells": 6}, "formation_energy_ev_per_atom": {"mean": -3.678, "standard_error": 0.005, "cells": 6}, "reuss_lower_bound_on_youngs_modulus_gpa": 136.578, "neighbours": {"Hf": {"O": {"number": 6.483, "median_distance_angstrom": 2.11}}, "O": {"Hf": {"number": 2.82, "median_distance_angstrom": 2.11}, "Ti": {"number": 0.338, "median_distance_angstrom": 1.925}}, "Ti": {"O": {"number": 5.192, "median_distance_angstrom": 1.925}}}, "spectrum": {"note": "Near and below the gap it includes the defect states that so fast a quench leaves.", "photon_energy_ev": [3.3, 3.8, 4.3, 4.8, 5.3, 5.8, 6.3, 6.8, 7.3], "epsilon_2": [0.0, 0.0, 0.005, 0.148, 0.717, 1.312, 1.733, 2.588, 3.717]}, "notes_on_the_results": {"remarks": ["HSE06's highest filled and lowest empty levels at Γ, which may be a defect's, lie 4.15, 4.14, 4.54, 4.47 eV apart in the cells. It puts the six levels on each side of the gap 1.24 eV further apart, on average, than r²SCAN does.", "Tauc's line is fitted to the cells' mean r²SCAN spectrum of independent electrons, raised by that much, where α is 30,000 to 200,000 cm⁻¹. α first reaches 10,000 cm⁻¹ at 4.70 eV and 100,000 cm⁻¹ at 5.50 eV.", "The cells' own indices are 2.187, 2.122, 2.114, 2.150, and those cells' mean density is 8.947 g/cm³."]}, "run_times": ["melt and quench on the learned potential PET-MAD-S 1.6 (with VASP's single points, to correct its pressure), 6 runs (99 to 102 atoms): 4,747 to 11,078 s each on 4 vCPUs (AMD EPYC).", "r²SCAN+rVV10 relaxation in VASP, 6 runs (99 to 102 atoms): 330 to 897 s each on 16 vCPUs (AMD EPYC, Intel Xeon).", "r²SCAN response to a field in VASP, 4 runs (99 to 102 atoms): 1,627 to 2,556 s each on 16 vCPUs (AMD EPYC).", "r²SCAN+rVV10 force constants in VASP, 4 runs (99 to 102 atoms): 710 to 2,202 s each on 16 vCPUs (AMD EPYC, Intel Xeon).", "r²SCAN+rVV10 elastic constants in VASP, 6 runs (99 to 102 atoms): 1,058 to 2,728 s each on 16 vCPUs (AMD EPYC, Intel Xeon).", "HSE06 levels in VASP, 4 runs (99 to 102 atoms): 176 to 468 s each on 16 vCPUs (AMD EPYC, Intel Xeon).", "r²SCAN optical spectrum in VASP, 4 runs (99 to 102 atoms): 603 to 1,171 s each on 16 vCPUs (AMD EPYC, Intel Xeon)."]}